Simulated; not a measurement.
{"material": "I4/mmm Pt₂Si(112) on P2₁3 RhSi(110)", "family": "joints between two conductors", "design": {"substrate": "RhSi", "film": "Pt2Si", "fit": 1}, "method": "One abrupt interface between two stoichiometric slabs in vacuum, at 0 K, with the film strained to the substrate. Indices are on the axes of each space group's standard setting. Each crystal was relaxed beforehand in r²SCAN+rVV10 in VASP. The learned potential PET-MAD ranked its faces and endings, and with D3 chose the arrangement, and but for magnetic metals and some other magnets set the film's thinning and inner displacements and each slab's far face, which DFT holds as they are. r²SCAN+rVV10 in our DFT code (PAW, 480 eV, dipole correction) relaxed up to 6 Å on each side of the interface, and the same atoms of each slab alone, for up to three pairs of endings. The values are those of the pair with the highest work of separation less the cost of its two cuts, which is the potential's less what the bare slabs gain in DFT.", "check_against_measurements": {"summary": "The works were compared with published values for 30 pairs. The 6 pairs of solid elements, whose values rest on estimated surface energies, were 0.27 J/m² off (root mean square), but the 24 of a metal on a carbide, nitride or boride, mostly measured as liquid drops and then raised by 28% (the median by which the solid metals' calculated surface energies exceed their liquids' measured surface tensions), were 1.3 J/m² too high on average, and their differences hardly beat predicting none (1.15 against 1.26 J/m²). The work functions of 41 faces, nearly all of elements, were 0.31 eV off, and 0.11 eV too low on average. Works between other compounds, and the distance, are unchecked. About a fifth of the library was added after this comparison: most of its magnets, ordered alloys and semimetals, every crystal of over 24 atoms, and those with Pr, Nd or a noble gas.", "properties": {"work of separation": {"bar": "missed, with an error in a change of 1.18 J/m², against a bar of 0.45 and 1.44 for predicting no change", "least_change_taken_as_resolved": "1.45 J/m²"}, "contact potential": {"bar": "missed, with an error in a change of 0.41 eV, against a bar of 0.30 and 0.82 for predicting no change", "least_change_taken_as_resolved": "0.45 eV"}}}, "warnings": ["Nothing tests how far the two crystals would react in time, or whether this interface could be grown. Other faces, endings or oxygen contents can give very different values."], "caution": "Some of these results are doubtful; see the notes after them.", "substrate": {"formula": "RhSi", "space_group": "P2_13", "lattice_lengths_A": [4.678, 4.678, 4.678], "face": "(110)", "cells_in_the_ending": 1, "outer_planes_before_relaxing": "Si, RhSi at 0.6 Å, Rh at 1.2 Å, Rh at 1.6 Å", "on_the_relaxed_bare_face": "each element's outermost atom lies at a depth of 0.0 Å for Si and 0.5 Å for Rh", "bare_work_function_eV": 5.13}, "film": {"formula": "Pt2Si", "space_group": "I4/mmm", "lattice_lengths_A": [3.938, 3.938, 5.954], "face": "(112)", "cells_in_the_ending": 1, "outer_planes_before_relaxing": "Pt₂Si, Pt₂Si at 2.0 Å", "on_the_relaxed_bare_face": "each element's outermost atom lies at a depth of 0.0 Å for Si and 0.2 Å for Pt", "note": "The lattice lengths are the unstrained crystal's, and the bare levels the strained film's.", "bare_work_function_eV": 5.34}, "fit": "4 cells of Pt₂Si(112) on 3 of RhSi(110), with [11-1] along [1-11], in 92.8 Å² and 168 atoms; the film is strained by +2.9% and −0.6% in the plane and −1.0% along its normal", "values": {"work_of_separation_J_per_m2": 2.69, "shortest_distance_across_A": 2.26, "contact_potential_eV": 0.21}, "standard_errors": {}, "definitions": {"work_of_separation_J_per_m2": "The energy to part the interface into two relaxed slabs, with the film still strained.", "shortest_distance_across_A": "The shortest distance between an atom of the substrate and one of the film.", "contact_potential_eV": "The film's work function less the substrate's, on the bare faces that join."}, "search": ["the learned potential PET-MAD, with D3's dispersion, relaxed 32 placings, and has a work of separation of 2.93 J/m² for this one", "RhSi ends, before relaxing and in one cell of its face, in Si, RhSi at 0.6 Å, Rh at 1.2 Å, Rh at 1.6 Å", "Pt₂Si ends, before relaxing and in one cell of its face, in Pt₂Si, Pt₂Si at 2.0 Å"], "other_endings": [], "bonding": "shortest distance across 2.26 Å (Pt–Si, the film's atom first); contacts within 1.17 times their covalent radii and 0.7 Å of both atoms' shortest: Pt–Si 10.8 per nm² at 2.26–2.74 Å, Si–Si 1.1 per nm² at 2.41 Å, Si–Rh 3.2 per nm² at 2.41–2.58 Å, Pt–Rh 10.8 per nm² at 2.73–3.04 Å", "structure": {"cell_A": [[4.678, 6.615, 0.0], [-9.355, 6.615, 0.0], [0.0, 0.0, 38.4]], "symbols": "Si Rh Si Rh Rh Rh Si Si Si Rh Si Rh Rh Rh Si Si Si Rh Si Rh Rh Rh Si Si Si Rh Si Rh Rh Rh Si Si Si Rh Si Rh Rh Rh Si Si Si Rh Si Rh Rh Rh Si Si Si Rh Si Rh Rh Rh Si Si Si Rh Si Rh Rh Rh Si Si Si Rh Si Rh Rh Rh Si Si Si Rh Si Rh Rh Rh Si Si Si Rh Si Rh Rh Rh Si Si Si Rh Si Rh Rh Rh Si Si Pt Pt Si Pt Pt Si Pt Pt Si Pt Pt Si Pt Pt Si Pt Pt Si Pt Pt Si Pt Pt Si Pt Pt Si Pt Pt Si Pt Pt Si Pt Pt Si Pt Pt Si Pt Pt Si Pt Pt Si Pt Pt Si Pt Pt Si Pt Pt Si Pt Pt Si Pt Pt Si Pt Pt Si Pt Pt Si Pt Pt Si Pt Pt Si", "substrate_atoms": 96, "positions_from_the_learned_potential_A": [[-1.87, 6.53, 7.18], [-4.19, 12.53, 7.7], [-2.87, 10.52, 7.79], [-0.57, 9.98, 8.39], [-2.83, 8.26, 8.57], [-6.59, 5.67, 9.4], [-0.44, 7.71, 9.11], [-4.28, 11.59, 9.91], [-1.93, 9.9, 10.33], [-4.21, 9.26, 10.95], [-2.79, 7.24, 10.94], [-0.46, 6.61, 11.6], [-2.8, 11.57, 11.97], [-1.89, 8.91, 12.58], [-5.11, 4.35, 12.58], [-4.25, 8.27, 13.19], [-1.91, 6.62, 13.62], [-4.22, 12.59, 14.23], [-2.77, 10.53, 14.23], [-0.48, 9.94, 14.85], [-2.81, 8.27, 15.23], [-6.6, 5.59, 15.93], [-0.46, 7.67, 15.84], [-4.23, 11.6, 16.51], [-1.91, 9.95, 16.93], [-4.21, 9.3, 17.47], [-2.76, 7.23, 17.65], [-0.49, 6.6, 18.09], [-2.89, 11.63, 18.71], [-1.79, 9.04, 19.12], [-5.09, 4.49, 19.31], [-4.08, 8.34, 19.7], [-6.55, 6.53, 7.18], [0.49, 5.92, 7.7], [1.81, 3.9, 7.79], [-5.25, 9.98, 8.39], [-7.51, 8.26, 8.57], [2.77, 5.67, 9.4], [-5.12, 7.71, 9.11], [0.4, 4.98, 9.91], [-6.61, 9.9, 10.33], [0.47, 2.64, 10.95], [-7.47, 7.24, 10.94], [-5.14, 6.61, 11.6], [1.88, 4.95, 11.97], [-6.56, 8.91, 12.58], [-5.11, 10.97, 12.58], [0.43, 1.65, 13.19], [-6.59, 6.62, 13.62], [0.45, 5.97, 14.23], [1.91, 3.92, 14.23], [-5.14, 9.92, 14.86], [-7.47, 8.26, 15.24], [2.83, 5.63, 15.81], [-5.1, 7.64, 15.89], [0.42, 4.97, 16.42], [-6.61, 9.89, 16.88], [0.42, 2.62, 17.49], [-7.46, 7.18, 17.64], [-5.14, 6.64, 18.21], [1.81, 4.96, 18.31], [-6.5, 8.99, 19.15], [-5.25, 10.99, 18.94], [0.22, 1.7, 19.66], [2.81, 6.53, 7.18], [-4.19, 5.92, 7.7], [-2.87, 3.9, 7.79], [-0.57, 3.37, 8.39], [1.85, 8.26, 8.57], [-1.91, 5.67, 9.4], [-0.44, 1.1, 9.11], [-4.28, 4.98, 9.91], [-1.93, 3.29, 10.33], [0.47, 9.26, 10.95], [1.88, 7.24, 10.94], [4.22, 6.61, 11.6], [-2.8, 4.95, 11.97], [-1.89, 2.29, 12.58], [-0.43, 4.35, 12.58], [0.43, 8.27, 13.19], [2.77, 6.62, 13.62], [-4.22, 5.97, 14.23], [-2.77, 3.92, 14.23], [-0.45, 3.3, 14.86], [1.88, 8.28, 15.2], [-1.89, 5.61, 15.84], [-0.44, 1.03, 15.86], [-4.27, 5.0, 16.51], [-1.94, 3.34, 16.89], [0.44, 9.26, 17.42], [1.91, 7.22, 17.51], [4.17, 6.63, 18.16], [-2.84, 4.96, 18.43], [-2.0, 2.32, 19.11], [-0.42, 4.39, 19.06], [0.44, 8.13, 19.56], [0.18, 5.21, 31.11], [2.42, 3.63, 31.11], [0.13, 2.77, 31.22], [1.31, 1.94, 29.17], [-1.05, 3.61, 29.17], [-1.03, 6.08, 29.26], [0.14, 5.27, 27.21], [2.48, 3.61, 27.21], [0.14, 2.79, 27.22], [1.32, 1.92, 25.27], [-1.03, 3.63, 25.27], [-1.02, 6.1, 25.25], [0.12, 5.25, 23.28], [2.45, 3.71, 23.33], [0.17, 2.74, 23.31], [-7.82, 8.41, 21.51], [-0.88, 3.55, 21.28], [-1.3, 5.98, 21.36], [-4.49, 8.52, 31.11], [-2.25, 6.94, 31.11], [-4.55, 6.08, 31.22], [-3.36, 5.25, 29.17], [-5.72, 6.92, 29.17], [-5.71, 9.39, 29.26], [-4.54, 8.57, 27.21], [-2.2, 6.92, 27.21], [-4.54, 6.1, 27.22], [-3.38, 5.27, 25.27], [-5.71, 6.94, 25.2], [-5.69, 9.43, 25.23], [-4.57, 8.64, 23.21], [-2.31, 6.9, 23.34], [-4.58, 6.11, 23.19], [-3.49, 5.11, 21.14], [-5.48, 6.95, 21.09], [-5.78, 9.8, 21.31], [-2.16, 1.9, 31.11], [0.09, 0.32, 31.11], [2.47, 6.08, 31.22], [3.65, 5.25, 29.17], [1.29, 6.92, 29.17], [-3.37, 2.78, 29.26], [-2.2, 1.96, 27.21], [0.14, 0.31, 27.21], [2.48, 6.1, 27.22], [3.65, 5.28, 25.24], [1.32, 6.91, 25.2], [-3.37, 2.77, 25.25], [-2.15, 1.92, 23.31], [0.1, 0.26, 23.28], [2.39, 6.15, 22.87], [3.84, 5.65, 20.94], [0.94, 6.02, 20.68], [-3.16, 2.78, 21.33], [-6.83, 5.21, 31.11], [-4.59, 3.63, 31.11], [-2.21, 9.38, 31.22], [-1.03, 8.56, 29.17], [-3.39, 10.22, 29.17], [-8.05, 6.08, 29.26], [-6.88, 5.27, 27.21], [-4.54, 3.61, 27.21], [-2.2, 9.4, 27.22], [-1.03, 8.58, 25.22], [-3.35, 10.23, 25.2], [-8.05, 6.07, 25.21], [-6.88, 5.28, 23.17], [-4.52, 3.67, 23.32], [-2.19, 9.4, 23.11], [-0.6, 8.24, 21.69], [-3.39, 10.18, 21.18], [-7.78, 6.02, 21.04]], "relaxed_positions_A": [[-1.87, 6.53, 7.18], [-4.19, 12.53, 7.7], [-2.87, 10.52, 7.79], [-0.57, 9.98, 8.39], [-2.83, 8.26, 8.57], [-6.59, 5.67, 9.4], [-0.44, 7.71, 9.11], [-4.28, 11.59, 9.91], [-1.93, 9.9, 10.33], [-4.21, 9.26, 10.95], [-2.79, 7.24, 10.94], [-0.46, 6.61, 11.6], [-2.8, 11.57, 11.97], [-1.89, 8.91, 12.58], [-5.11, 4.35, 12.58], [-4.25, 8.27, 13.19], [-1.91, 6.62, 13.62], [-4.22, 12.59, 14.23], [-2.77, 10.53, 14.23], [-0.48, 9.94, 14.87], [-2.81, 8.26, 15.26], [-6.58, 5.6, 15.97], [-0.45, 7.67, 15.85], [-4.22, 11.61, 16.53], [-1.93, 9.94, 16.94], [-4.24, 9.32, 17.5], [-2.76, 7.22, 17.63], [-0.48, 6.62, 18.11], [-2.91, 11.63, 18.78], [-1.8, 9.01, 19.12], [-5.08, 4.48, 19.31], [-4.08, 8.36, 19.7], [-6.55, 6.53, 7.18], [0.49, 5.92, 7.7], [1.81, 3.9, 7.79], [-5.25, 9.98, 8.39], [-7.51, 8.26, 8.57], [2.77, 5.67, 9.4], [-5.12, 7.71, 9.11], [0.4, 4.98, 9.91], [-6.61, 9.9, 10.33], [0.47, 2.64, 10.95], [-7.47, 7.24, 10.94], [-5.14, 6.61, 11.6], [1.88, 4.95, 11.97], [-6.56, 8.91, 12.58], [-5.11, 10.97, 12.58], [0.43, 1.65, 13.19], [-6.59, 6.62, 13.62], [0.45, 5.97, 14.23], [1.91, 3.92, 14.23], [-5.13, 9.91, 14.86], [-7.48, 8.25, 15.25], [2.84, 5.62, 15.84], [-5.11, 7.65, 15.9], [0.42, 4.98, 16.43], [-6.61, 9.9, 16.89], [0.44, 2.62, 17.51], [-7.45, 7.17, 17.65], [-5.13, 6.64, 18.26], [1.8, 4.97, 18.35], [-6.53, 8.97, 19.17], [-5.28, 11.01, 18.97], [0.23, 1.73, 19.68], [2.81, 6.53, 7.18], [-4.19, 5.92, 7.7], [-2.87, 3.9, 7.79], [-0.57, 3.37, 8.39], [1.85, 8.26, 8.57], [-1.91, 5.67, 9.4], [-0.44, 1.1, 9.11], [-4.28, 4.98, 9.91], [-1.93, 3.29, 10.33], [0.47, 9.26, 10.95], [1.88, 7.24, 10.94], [4.22, 6.61, 11.6], [-2.8, 4.95, 11.97], [-1.89, 2.29, 12.58], [-0.43, 4.35, 12.58], [0.43, 8.27, 13.19], [2.77, 6.62, 13.62], [-4.22, 5.97, 14.23], [-2.77, 3.92, 14.23], [-0.45, 3.3, 14.87], [1.87, 8.28, 15.22], [-1.9, 5.6, 15.86], [-0.44, 1.04, 15.87], [-4.26, 4.99, 16.52], [-1.94, 3.32, 16.9], [0.44, 9.26, 17.48], [1.94, 7.23, 17.52], [4.19, 6.65, 18.19], [-2.84, 4.97, 18.46], [-1.97, 2.35, 19.13], [-0.41, 4.42, 19.11], [0.49, 8.12, 19.59], [0.17, 5.24, 31.15], [2.41, 3.66, 31.15], [0.12, 2.79, 31.26], [1.3, 1.96, 29.21], [-1.06, 3.63, 29.21], [-1.05, 6.11, 29.3], [0.13, 5.29, 27.25], [2.46, 3.64, 27.25], [0.13, 2.81, 27.26], [1.32, 1.96, 25.29], [-1.05, 3.65, 25.31], [-1.03, 6.11, 25.28], [0.13, 5.26, 23.32], [2.46, 3.72, 23.34], [0.15, 2.77, 23.35], [-7.87, 8.37, 21.56], [-0.92, 3.58, 21.34], [-1.29, 6.0, 21.39], [-4.51, 8.54, 31.15], [-2.27, 6.96, 31.15], [-4.56, 6.1, 31.26], [-3.38, 5.27, 29.21], [-5.74, 6.94, 29.21], [-5.72, 9.42, 29.3], [-4.55, 8.6, 27.25], [-2.21, 6.94, 27.25], [-4.55, 6.12, 27.26], [-3.39, 5.28, 25.29], [-5.73, 6.95, 25.25], [-5.7, 9.45, 25.27], [-4.55, 8.63, 23.28], [-2.29, 6.91, 23.36], [-4.59, 6.11, 23.23], [-3.5, 5.13, 21.18], [-5.49, 7.0, 21.14], [-5.76, 9.61, 21.36], [-2.17, 1.93, 31.15], [0.07, 0.35, 31.15], [2.46, 6.1, 31.26], [3.64, 5.27, 29.21], [1.28, 6.94, 29.21], [-3.39, 2.8, 29.3], [-2.21, 1.98, 27.25], [0.13, 0.33, 27.25], [2.47, 6.12, 27.26], [3.62, 5.3, 25.28], [1.3, 6.92, 25.24], [-3.38, 2.79, 25.29], [-2.18, 1.95, 23.35], [0.07, 0.27, 23.33], [2.35, 6.21, 22.94], [3.83, 5.41, 21.13], [0.97, 6.04, 20.72], [-3.18, 2.78, 21.37], [-6.85, 5.24, 31.15], [-4.6, 3.66, 31.15], [-2.22, 9.41, 31.26], [-1.04, 8.58, 29.21], [-3.4, 10.25, 29.21], [-8.06, 6.11, 29.3], [-6.89, 5.29, 27.25], [-4.55, 3.64, 27.25], [-2.21, 9.43, 27.26], [-1.05, 8.59, 25.25], [-3.36, 10.26, 25.24], [-8.07, 6.09, 25.24], [-6.9, 5.32, 23.19], [-4.54, 3.66, 23.34], [-2.19, 9.44, 23.2], [-0.67, 8.29, 21.66], [-3.36, 10.14, 21.21], [-7.81, 6.0, 21.03]], "largest_force_eV_per_A": 0.071}, "notes_on_the_results": {"warnings": ["The joined cell has rearranged, moving an atom of Pt in Pt₂Si by 1.4 Å, and another search could end elsewhere."]}, "run_times": ["structure search with the learned potential PET-MAD and D3 (168 atoms): 298 s on 16 vCPUs (AMD EPYC).", "r²SCAN+rVV10 relaxation of a slab in our DFT code, 3 runs (72 to 168 atoms): 140 to 980 s each on 16 vCPUs (Intel Xeon).", "r²SCAN+rVV10 single point of a slab in our DFT code, 3 runs (72 to 168 atoms): 178 to 550 s each on 16 vCPUs (Intel Xeon)."]}